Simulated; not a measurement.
{"formula": "Sn3SbSe6", "space_group": "P2_1/m", "property": "one free layer's structure and bands, and the energy to peel it off the crystal", "method": {"name": "r²SCAN+rVV10", "program": "dft", "known_error": "In our tests its exfoliation energies lay within the wide scatter of measurements for three crystals and 35% under the one measurement for a fourth, and of gapless layers only graphene has been compared, whose work function it put 0.3 eV too low."}, "notes": ["The layer's values leave out spin–orbit coupling.", "The layer was relaxed with about 14 Å of vacuum between its images, keeping its symmetry, and wasn't tested for distortions or unstable vibrations. Its cell is converged to about 0.3% by its stress, with any steps made between relaxations in fixed cells.", "The space group and the ground state are the bulk crystal's, as are the sizes of the errors in the later notes, though their warnings about the method hold for the layer too."], "caution": "Some of these results are doubtful; see the notes after them.", "structure": {"free_layer": {"layer_group_in_its_standard_setting": "p2_1/m11", "cell": {"a": 3.892, "b": 16.145, "gamma": 90.0}, "columns": ["element", "x", "y", "height_Å"], "atoms": [["Sn", 0.75, 0.0086, -5.119], ["Sn", 0.25, 0.7795, -1.869], ["Sn", 0.75, 0.5941, -0.619], ["Sn", 0.25, 0.4059, 0.619], ["Sn", 0.75, 0.2205, 1.869], ["Sn", 0.25, 0.9914, 5.119], ["Sb", 0.25, 0.0149, -1.781], ["Sb", 0.75, 0.9851, 1.781], ["Se", 0.25, 0.9085, -4.128], ["Se", 0.75, 0.111, -2.96], ["Se", 0.75, 0.6825, -2.944], ["Se", 0.25, 0.4951, -1.664], ["Se", 0.75, 0.8953, -0.626], ["Se", 0.75, 0.3072, -0.44], ["Se", 0.25, 0.6928, 0.44], ["Se", 0.25, 0.1047, 0.626], ["Se", 0.75, 0.5049, 1.664], ["Se", 0.25, 0.3175, 2.944], ["Se", 0.25, 0.889, 2.96], ["Se", 0.75, 0.0915, 4.128]], "relaxed_in": "r²SCAN+rVV10"}, "bulk_crystal": {"cell": {"a": 10.097, "b": 3.952, "c": 13.768, "beta": 99.49}, "sites": [["Sn", "2e", 0.0653, 0.25, 0.2877], ["Sn", "2e", 0.4236, 0.25, 0.819], ["Sn", "2e", 0.6451, 0.25, 0.572], ["Sb", "2e", 0.8356, 0.25, 0.0484], ["Se", "2e", 0.3357, 0.25, 0.2882], ["Se", "2e", 0.3504, 0.25, 0.0095], ["Se", "2e", 0.3765, 0.25, 0.5687], ["Se", "2e", 0.765, 0.25, 0.239], ["Se", "2e", 0.9131, 0.25, 0.5726], ["Se", "2e", 0.9542, 0.25, 0.8699]], "relaxed_in": "r²SCAN+rVV10", "starting_structure": "a calculated one from the Alexandria database"}}, "values": {"exfoliation_energy_meV_per_Å2": 29.8, "exfoliation_energy_meV_per_atom": 92, "layer_band_gap_eV": 0.0, "layer_states_at_fermi_level_per_eV_per_atom": 0.3, "layer_band_overlap_eV": 0.49, "layer_work_function_eV": 4.58, "layer_magnetic_order": "none", "layer_thickness_between_outermost_nuclei_Å": 10.24, "layer_strain_when_freed_percent": {"least": -1.5, "greatest": 3.0}, "layer_spacing_in_the_crystal_Å": 8.75, "shortest_contact_between_layers_Å": 3.4}, "ground_state": {"method": "r²SCAN+rVV10", "program": "dft", "energy_above_hull_meV_per_atom": 41, "magnetic_order": "none"}, "notes_on_the_results": {"notes": ["The layer's bands overlap only slightly, and the method makes gaps too narrow, so the real layer may have one.", "The shortest contact between the crystal's layers is Sn–Se, which may be partly a chemical bond, unlike those in the van der Waals crystals of our tests."]}, "run_times": {"this_property": ["r²SCAN+rVV10 single point, 10 runs (20 atoms): from 39 s (56 k-points, cell with vacuum) to 1.8 min (448 k-points) on 16 vCPUs (AMD EPYC), summing to 10 min.", "r²SCAN+rVV10 relaxation in a fixed cell, 5 runs (20 atoms, 56 k-points, cell with vacuum): from 76 s (7 steps) to 1.8 min (8 steps) on 16 vCPUs (AMD EPYC), summing to 7.2 min.", "r²SCAN+rVV10 single point with band energies, 3 runs (20 atoms, 56 k-points, cell with vacuum): from 73 s (bands at 34 k-points) to 1.7 min (bands at 66 k-points) on 16 vCPUs (AMD EPYC), summing to 4.4 min.", "Together these used 5.8 vCPU-hours."]}}